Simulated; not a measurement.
{"formula": "Sr2MgAg7", "space_group": "P-4m2", "property": "orbital make-up of the electronic states", "method": {"name": "r²SCAN, with Löwdin's projections of the states", "program": "our DFT code", "known_error": "In our tests on 61 crystals, our DFT code and VASP agreed within 0.05 eV on a centre and 1 point on a share nine times in ten, but another choice of orbitals often changes a share by 10 to 60% of itself, and typically moves a centre by 0.1 eV, or by 0.3 for an early metal's d and 0.7 for a metal's p."}, "notes": ["Our DFT code projects the states on free atoms' orbitals, made orthogonal by Löwdin's method, and our own script averages over energy, so counts and shares are approximate.", "A shell's centre is the mean energy of the middle 80% of its filled states, over all its element's atoms, and its marks are the means around their 10% and 90% points. Its count includes its share of the bonds, so a formally empty shell has one too.", "Energies are from the Fermi level, and states are counted down to −12 eV. A shell may have gaps between its marks, so its centre is a mean and needn't be a level. Weight in a distant band can pull a mark far out, and the centre too.", "Densities of states are of both spins, and are converged to about 5%, except beside narrow peaks and in dips. Those at the Fermi level are averaged over about 0.1 eV, so beside a steep edge they take in its tail.", "The empty d shell of Sr is projected on for the shares, and not for the counts.", "The d shell of Sr is wide enough to take in part of the neighbours' states, so its weight at the Fermi level can be too high."], "caution": "Some of these results are doubtful; see the notes after them.", "structure": {"cell": {"a": 4.299, "c": 12.648}, "sites": [["Sr", "2g", 0, 0.5, 0.259], ["Mg", "1a", 0, 0, 0], ["Ag", "1b", 0.5, 0.5, 0], ["Ag", "1c", 0.5, 0.5, 0.5], ["Ag", "1d", 0, 0, 0.5], ["Ag", "2g", 0, 0.5, 0.6403], ["Ag", "2g", 0, 0.5, 0.8564]], "relaxed_in": "r²SCAN", "starting_structure": "a calculated one from the Alexandria database"}, "values": {"filled_shells": {"Ag 4d": {"electrons_per_atom": 9.9, "centre_eV": -4.9, "lower_mark_eV": -5.8, "upper_mark_eV": -3.8}}, "states_at_the_fermi_level_per_eV_per_atom": 0.45, "mean_states_per_eV_per_atom_in_ranges_from_the_fermi_level": {"−1.5 to 0 eV": 0.31, "−0.3 to 0 eV": 0.43, "0 to 0.3 eV": 0.4, "0 to 1.5 eV": 0.45}, "shares_at_the_fermi_level_percent": {"Sr 4d": 30, "Ag 4d": 7, "the rest": 63}, "states_at_the_fermi_level_per_eV_per_atom_of_its_element": {"Sr 4d": 0.68, "Ag 4d": 0.044}}, "ground_state": {"method": "r²SCAN", "program": "our DFT code", "energy_above_hull_meV_per_atom": 66, "magnetic_order": "none"}, "notes_on_the_results": {"notes": ["Within 1.5 eV of the Fermi level the density of states, per eV and atom and averaged over about 0.1 eV, is highest (0.50) at +0.60 eV. Within 1.5 eV of the Fermi level it is lowest (0.20) at −0.60 eV.", "The rest of the states lies in shells that aren't named, such as most elements' outer s, or in no orbital, as between the atoms. At the Fermi level it is so large that the named shells are a poor description. Most metals' empty p shells aren't projected on, so their neighbours' counts and shares take in part of that weight."]}, "run_times": {"this_property": ["Our DFT code, r²SCAN single point with density of states, 2 runs (10 atoms, 192 k-points, 1,350-point k-mesh for the density of states): 31 to 35 s each on 16 vCPUs (AMD EPYC).", "Of these, the runs added for the analysis of the shells (methods run: r²SCAN) used 8.3 vCPU-minutes.", "Of these, the runs added for the analysis of the Fermi level (methods run: r²SCAN) used 9.3 vCPU-minutes.", "A calculation may also rest on runs that weren't added for it."]}}